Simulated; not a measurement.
{"formula": "LiYW2O8", "space_group": "P2/c", "property": "elastic stiffness", "method": {"name": "r²SCAN, from the stresses under strains of about 1% with the atoms relaxed, at 0 K", "program": "dft", "known_error": "In our tests of r²SCAN on semiconductors and insulators without moments, the bulk modulus was typically 6% from the measured one (167 crystals), and the shear modulus 4%, mostly too high (57)."}, "notes": ["The constants are the independent ones, in Voigt's notation, with x along a and y in the plane of a and b.", "The first three moduli are a polycrystal's, as Hill's means of Reuss's and Voigt's bounds, and they give the sound speeds and the Debye temperature. The hydrostatic bulk modulus is a single crystal's, in the limit of zero pressure. The minimum conductivity is Cahill's estimate of what vibrations alone would carry in the same solid fully disordered, at high temperature, and isn't the crystal's.", "An elastically stable crystal can still have unstable vibrations.", "The values leave out spin–orbit coupling.", "The remaining notes are on the crystal's structure and ground state.", "In a wide-gap oxide of Ti, V, Nb, Ta, Mo or W, the gap in r²SCAN is typically 0 to 15% below the measured edge of absorption, by our tests."], "caution": "Some of these results are doubtful; see the notes after them.", "structure": {"cell": {"a": 4.973, "b": 5.891, "c": 10.895, "beta": 113.89}, "sites": [["Li", "2e", 0, 0.2466, 0.25], ["Y", "2f", 0.5, 0.8113, 0.25], ["W", "4g", 0.266, 0.3204, 0.018], ["O", "4g", 0.1489, 0.3923, 0.5954], ["O", "4g", 0.2256, 0.1309, 0.1363], ["O", "4g", 0.2861, 0.1334, 0.893], ["O", "4g", 0.3515, 0.4132, 0.387]], "relaxed_in": "r²SCAN", "starting_structure": "a calculated one from the Materials Project"}, "values": {"bulk_modulus_GPa": 92.0, "shear_modulus_GPa": 37.8, "young_modulus_GPa": 99.8, "poisson_ratio": 0.32, "elastically_stable": true, "elastic_constants_GPa": {"C11": 199, "C12": 61.3, "C13": 78.9, "C22": 114, "C23": 64.9, "C33": 191, "C44": 26.5, "C55": 40.3, "C66": 56.6, "C15": -6.5, "C25": 32.5, "C35": -0.8, "C46": 15.7}, "density_g_per_cm3": 6.73, "hydrostatic_bulk_modulus_GPa": 82.6, "bulk_modulus_bounds_GPa": [82.6, 101], "shear_modulus_bounds_GPa": [31.1, 44.5], "universal_anisotropy_index": 2.4, "bulk_over_shear_modulus": 2.43, "young_moduli_along_x_y_z_GPa": [141, 55.7, 136], "linear_compressibilities_along_x_y_z_per_TPa": [1.34, 9.26, 1.51], "longitudinal_sound_speed_km_per_s": 4.6, "transverse_sound_speed_km_per_s": 2.37, "mean_sound_speed_km_per_s": 2.66, "debye_temperature_K": 344, "minimum_lattice_thermal_conductivity_W_per_m_K": 0.98}, "measured": ["Measured: density 6.73 g/cm³ (wolframite type, single crystal)."], "ground_state": {"method": "r²SCAN", "program": "dft", "energy_above_hull_meV_per_atom": 0, "magnetic_order": "none"}, "notes_on_the_results": {"notes": ["The crystal is so anisotropic that its polycrystal's shear modulus, and what follows from that, is only a rough guide."]}, "run_times": {"this_property": ["r²SCAN relaxation in a fixed cell for the elastic constants, 9 runs (24 atoms, 72 k-points): from 16 s (4 steps) to 37 s (7 steps) on 16 vCPUs (AMD EPYC), summing to 4.0 min."]}}